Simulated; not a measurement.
{"formula": "Zr3InN", "space_group": "Cmcm", "property": "surface energy and work function", "of": {"face": "(0 1 0)", "termination": "half a plane of In, with 2 Zr at 1.51 Å beneath it as cut"}, "method": {"name": "r²SCAN on a slab", "program": "dft", "known_error": "In our r²SCAN tests, work functions were 0.2 eV too low on average and up to 0.7 (37 faces of 16 crystals), and five elements' mean surface energies within 21% of measurement; compounds' are untested."}, "notes": ["The surface stress is rough: in our test on one face of a metal, it went from 0.8 to 1.9 N/m with the mesh and the thickness.", "The cut leaves half of one plane on each side, and a face that ends in a whole plane can have very different values.", "The cut breaks 32.2 Zr–In (3.02 to 3.45 Å) and 12.9 Zr–Zr (3.58 Å) bonds per nm², for the two new faces together.", "The slab is bare and stoichiometric. A learned potential (PET-OMat) chose its cut and starting positions, from which r²SCAN relaxed it. A reconstruction may have been missed, and no other thickness was tried."], "caution": "The crystal's structure or ground state is in some doubt; see the notes after the results.", "values": {"surface_energy_J_per_m2": 1.76, "work_function_eV": 3.95, "tensile_surface_stress_averaged_over_directions_N_per_m": 3.0, "outer_atoms_move_out_from_slab_middle_A": {"In": -0.01}}, "structure": {"cell": {"a": 3.383, "b": 11.928, "c": 9.188}, "sites": [["Zr", "4c", 0, 0.0367, 0.25], ["Zr", "8f", 0, 0.379, 0.0372], ["In", "4c", 0, 0.7475, 0.25], ["N", "4a", 0, 0, 0]], "relaxed_in": "r²SCAN", "starting_structure": "a calculated one, made by putting other elements into a structure from the Materials Project or the Crystallography Open Database and relaxing it with the learned potential PET-OMat", "slab": {"atoms": 30, "thickness_A": 17.9, "surface_cell": {"a": 3.38, "b": 9.19, "gamma": 90.0}}}, "ground_state": {"method": "r²SCAN", "program": "dft", "energy_above_hull_meV_per_atom": 0, "magnetic_order": "none"}, "notes_on_the_results": {"notes": ["Another cut of this face gives 1.82 J/m².", "The remaining notes are on the crystal's structure and ground state.", "Learned potentials relaxed some other structures of this formula and put them higher, and DFT didn't calculate them, so one may still be lower."]}, "run_times": {"this_property": ["The learned potential PET-OMat, first guess at the structure, which DFT may not use (10 atoms): 13 s on 4 vCPUs (AMD EPYC).", "The learned potential PET-OMat, screening and relaxations of candidate slabs, 3 runs (at most 112 atoms): from 38 s (1 face) to 4.5 min (14 faces) on 16 vCPUs (Intel Xeon), summing to 6.0 min.", "r²SCAN relaxation in a fixed cell, 3 runs (cell with vacuum): from 47 s (30 atoms, 44 k-points, 4 steps) to 79 s (20 atoms, 66 k-points, 5 steps) on 16 vCPUs, summing to 3.3 min.", "r²SCAN single point, 2 runs (cell with vacuum): 57 s (50 atoms, 42 k-points) and 90 s (20 atoms, 144 k-points) on 16 vCPUs.", "r²SCAN single point, 4 runs: from 48 s (10 atoms, 1,056 k-points) to 99 s (30 atoms, 96 k-points, cell with vacuum) on 4 vCPUs, summing to 4.8 min.", "r²SCAN relaxation in a fixed cell (30 atoms, 44 k-points, cell with vacuum, 5 steps): 31 s on 16 vCPUs (AMD EPYC).", "r²SCAN single point (30 atoms, 96 k-points, cell with vacuum): 34 s on 16 vCPUs (AMD EPYC).", "Together these used 3.8 vCPU-hours.", "These runs were for 4 cuts of its faces together."]}}